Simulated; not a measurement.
{"formula": "Sr2Pt4Zn3Sn", "space_group": "P-4m2", "property": "plasma frequency and Fermi velocity", "method": {"name": "r²SCAN", "program": "The DFT code and BoltzTraP2 26.3.1", "known_error": "In our tests on 28 metals, its plasma frequencies missed the measured ones by 13% in the median and were mostly too high, most of all in the magnets Fe and FeSn, at 1.7 and 2.6 times the measured."}, "notes": ["BoltzTraP2 interpolated the bands from 654 irreducible k-points. The sums over the Fermi surface are at 300 K, without spin–orbit coupling. The plasma frequency is Drude's, unscreened. All electrons are taken to have one mean free path λ, which isn't calculated. Correlations that make electrons heavier are left out."], "structure": {"cell": {"a": 4.345, "c": 10.734}, "sites": [["Sr", "2g", 0, 0.5, 0.2344], ["Pt", "1a", 0, 0, 0], ["Pt", "1b", 0.5, 0.5, 0], ["Pt", "2g", 0, 0.5, 0.6392], ["Zn", "1c", 0.5, 0.5, 0.5], ["Zn", "2g", 0, 0.5, 0.8752], ["Sn", "1d", 0, 0, 0.5]], "relaxed_in": "r²SCAN", "starting_structure": "a calculated one from the Alexandria database"}, "values": {"plasma_frequency_eV": 4.38, "rms_fermi_velocity_1e5_m_per_s": 6.78, "resistivity_times_mean_free_path_1e-16_ohm_m2": 17.9, "lowest_plasma_frequency_eV": 3.24, "highest_plasma_frequency_eV": 4.85, "resistivity_times_mean_free_path_along_best_axis_1e-16_ohm_m2": 14.7, "resistivity_times_mean_free_path_along_worst_axis_1e-16_ohm_m2": 31.7}, "ground_state": {"method": "r²SCAN", "program": "dft", "energy_above_hull_meV_per_atom": 38, "magnetic_order": "none"}, "notes_on_the_results": {"notes": ["The plasma frequency is 4.85 eV in the ab plane and 3.24 along c, with a root mean square of 4.38. On their own k-mesh, these sums have 0.32 states per eV and atom at the Fermi level.", "The resistivity times λ is 14.7 × 10⁻¹⁶ Ω m² in the ab plane and 31.7 along c, with a harmonic mean of 17.9."]}, "run_times": {"this_property": ["r²SCAN single point with band energies (10 atoms, 256 k-points, bands at 50 k-points): 35 s on 4 vCPUs (AMD EPYC).", "r²SCAN single point with band energies, 6 runs (10 atoms, 256 k-points): from 15 s (bands at 252 k-points) to 36 s (bands at 320 k-points) on 16 vCPUs (AMD EPYC), summing to 2.8 min.", "BoltzTraP2, band interpolation and Boltzmann transport, 4 runs (10 atoms, 9 bands): from 6 s (50 irreducible k-points) to 9 s (654 irreducible k-points) on 4 vCPUs (AMD EPYC), summing to 28 s.", "Together these used 48 vCPU-minutes."]}}